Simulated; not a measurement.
{"formula": "ZnFe4F12", "space_group": "C2/m", "property": "refractive index and optical absorption", "method": {"name": "r²SCAN+U by independent particles, moved to HSE06's gap, without excitons, local fields, phonons or spin–orbit coupling", "program": "dft", "known_error": "We have no test on magnets, and in our tests on 54 other crystals with direct gaps over 1.2 eV, it missed the refractive index measured below the gap by 3% on average."}, "notes": ["In a magnet one shift for all transitions is crude, and those within an ion's own shell, which colour many such crystals, are missing.", "The onsets share the error of HSE06's gap. In our tests on 44 magnetic insulators of 3d metals, HSE06 missed the measured gap, mostly an edge of absorption, by 0.7 eV on average, and was usually too wide.", "The remaining notes are on the crystal's structure and ground state.", "In our tests on five chlorides and bromides, the gap in r²SCAN with a U was up to 1.5 eV too narrow. We have tested no fluoride, whose gap may be several eV too narrow.", "r²SCAN+U can choose the wrong magnetic order, or give one to a crystal that really has none."], "values": {"refractive_index_at_long_wavelengths": 1.58, "electronic_permittivity": 2.49, "refractive_index_at_589_nm": 1.6, "refractive_index_at_589_nm_by_polarisation": {"perpendicular to the bc plane": 1.57, "along b": 1.57, "along c": 1.66}, "birefringence_at_long_wavelengths": 0.063, "birefringence_at_589_nm": 0.096, "abbe_number": null, "onset_of_direct_absorption_at_1_per_μm_eV": 1.61, "onset_above_band_gap_eV": 0.02, "onset_of_direct_absorption_at_10_per_μm_eV": 4.48, "direct_absorption_at_589_nm_per_μm": 0, "efficiency_of_an_ideal_solar_cell_0.5_μm_thick_by_direct_absorption_percent": 4.5}, "structure": {"cell": {"a": 10.426, "b": 7.648, "c": 7.387, "beta": 130.47}, "sites": [["Zn", "2a", 0, 0, 0], ["Fe", "4e", 0.25, 0.25, 0], ["Fe", "4f", 0.25, 0.25, 0.5], ["F", "4i", 0.2263, 0, 0.0805], ["F", "4i", 0.2986, 0, 0.5065], ["F", "8j", 0.0215, 0.2032, 0.203], ["F", "8j", 0.1958, 0.195, 0.6956]], "relaxed_in": "r²SCAN+U (U = 2.5 eV on Fe)", "starting_structure": "a calculated one from the Alexandria database"}, "ground_state": {"method": "r²SCAN+U", "program": "dft", "energy_above_hull_meV_per_atom": 56, "magnetic_order": "antiferromagnetic"}, "notes_on_the_results": {"notes": ["Every transition is moved up by 0.60 eV, which makes the least direct gap 1.61 eV, as in HSE06. That is also its band gap, to within 0.02 eV.", "The transition across r²SCAN+U's least direct gap is forbidden or nearly so: its Kane energy 2|p|²/m is under 0.01 eV. No transition at that point up to 3.0 eV higher has a mean Kane energy of 1 eV.", "Some polarisation reaches 1 per μm at 1.61 eV, and each has done so by 3.38 eV. But they don't all reach it at once until 4.67 eV.", "Up to 9 eV, the mean ε₂, smoothed by 0.1 eV, has 6 peaks, of which the lowest in energy and the most prominent are 0.15 at 1.6 eV, 1.4 at 4.9 eV, 1.9 at 6.0 eV and 1.5 at 9.0 eV.", "The mean index rises by 0.0425 from 656 to 486 nm, for an Abbe number of 14.1, which doesn't count, since the crystal absorbs at or near those wavelengths.", "The mean indices, the absorption, its onsets and the efficiency are from n and k averaged over the three principal polarisations, whose permittivities are the eigenvalues of the complex tensor. The electronic permittivity is the mean of those eigenvalues in the static limit, and so needn't be the mean index squared.", "Sunlight (AM1.5G) offers 26.0 mA/cm² above the band gap of 1.59 eV, of which a film 500 nm thick on a mirror, with no reflection at its front, absorbs 4.0. With only the radiative loss of a perfect absorber with that gap, a film's efficiency would be 4.5%."]}, "run_times": {"this_property": ["HSE06 single point with band energies (34 atoms, 3×3×3 k-mesh, bands at 9 k-points, spin-polarised): 1.8 min on 32 vCPUs (AMD EPYC).", "r²SCAN+U single point with independent-particle optics (34 atoms, 90 k-points, 298 bands, k·p interpolation between the k-points, spin-polarised): 1.8 min on 16 vCPUs (AMD EPYC).", "r²SCAN+U single point with independent-particle optics (34 atoms, 90 k-points, 1 k-point for the optics, 83 empty bands, spin-polarised): 2.2 min on 16 vCPUs (AMD EPYC).", "Together these used 2.0 vCPU-hours."]}}